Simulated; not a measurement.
{"reaction": "[Zr(OH)₄(H₂O)₂] + C₆H₈O₇ ⇌ [Zr(C₆H₅O₇)(OH)(H₂O)₄] + H₂O", "what": "Exchange of hydroxide, oxide or water for C₆H₈O₇, to give Zr(IV) with 1 × citrate, at a net charge of 0", "ligand": {"name": "citrate", "as_a_neutral_molecule": "C₆H₈O₇", "SMILES_without_its_movable_protons,_and_with_its_donors_numbered": "[O-:1]C(CC([O-:4])=[O:5])(CC([O-:6])=[O:7])C([O-:2])=[O:3]"}, "about": "An equilibrium in water at 25 °C and infinite dilution, of the sort that decides what wet etches, cleans and polishes dissolve and keep in solution. A complex here has one central atom, and is given in its lowest form found, with whatever number of bound waters that has. Ions and ligands are crossed to fill series, so many of these species would really precipitate, polymerise or react further, or form too slowly to be seen, and none of that is considered.", "series": ["Exchange of hydroxide, oxide or water for C₆H₈O₇, to give M(IV) with 1 × citrate, at a net charge of 0", "Exchange of hydroxide, oxide or water for L, with a charge of 0, to give Zr(IV) with 1 × L, at a net charge of 0", "Exchange of hydroxide, oxide or water for C₆H₈O₇, to give Zr(IV) with n × citrate, at a net charge of 0", "Exchange of hydroxide, oxide or water for C₆H₈O₇, to give Zr(IV) with 1 × citrate, at a net charge of q"], "method": {"solvent": "There are two models of the water, both inside a continuum. The fuller one gives each solute 12 explicit outer waters, beyond any that are bound to its centre. The other has no outer waters. The continuum has no hydrogen bonds, and hydrates small or highly charged ions too weakly, so without outer waters a reaction that neutralises charge is often too favourable by many powers of ten.", "structures": "The learned potential OrbMol-v2, with a cheap continuum and corrections from DFT, searched the number of bound waters, the donors, the protons' places, the shape and the conformation. The lowest forms were then relaxed in B3LYP-D4 by PySCF, in C-PCM water with SMD's radii, with def2-SVP on H to F, def2-TZVP on heavier atoms (less the main groups' f functions), and diffuse functions on N, chalcogens and halogens. They were ranked by their free energy in ωB97M-V, the main method, less 8 kJ/mol for each bound water, which is our estimate of its gain from outer waters. The lowest was given outer waters, as were any close second and any likely form with one or two more bound waters, which may last only among outer ones. The lowest of those was then taken, by that method and the potential's vibrations, or by DFT's own where those were in doubt. It's used in every method. The model with no outer waters uses the form from which that cluster was begun, which needn't be its own lowest. Except under its clusters, a species is described below as it is with no outer waters.", "outer_waters": "The learned potential searched about 250 arrangements of the outer waters on that form, and B3LYP-D4 relaxed the whole of the likeliest cluster in which the solute keeps its protons and ligands. Its vibrations are from one-sided differences of DFT's forces, less the potential's estimate of their anharmonic error. A solute X has the chemical potential of X(H₂O)₁₂, less that of (H₂O)₁₂ at a twelfth of the liquid's concentration. One minimum so stands for the liquid's many arrangements. Bound waters may come off as it relaxes, which leaves more than 12 outer ones, and those further ones are subtracted at water's own chemical potential. The solute's conformation isn't searched again among the waters, so it may keep an inner hydrogen bond that they would really open. A free ligand, or an ion with only water's ligands, usually has the mean of two or three independent searches. Any CCSD(T) value with outer waters is ωB97M-V's, plus what CCSD(T) changes in the reaction without them, in which each proton is for this counted as H₃O⁺ less H₂O. There is none if a species has another form among the waters.", "free_energies": "All methods share the terms for nuclear motion: a rigid rotor with B3LYP-D4's unscaled harmonic vibrations, from differences of its forces, with Grimme's free-rotor entropy for modes under about 100 cm⁻¹. Small imaginary wavenumbers, which waters' nearly free turns often give, count as real. The terms include the spin's multiplicity and the symmetry number, which for a complex and its clusters is that of its donors on the nearest ideal polyhedron, halved if it's chiral and its ligand isn't. A linear complex has the whole molecule's, if that is larger. Other forms, conformers and orbital degeneracy aren't counted. Solutes are at 1 mol/L, and water is the pure liquid.", "stand_ins": "So it searched again, with a closed-shell element standing in for the centre, for the outer waters of [Zr(OH)₄(H₂O)₂], and for the outer waters of [Zr(C₆H₅O₇)(OH)(H₂O)₄]. DFT relaxed both results with the real element, and the second was taken if it was clearly lower or a new form.", "open_forms": "Where one of the free ligand's lowest forms was closed by a hydrogen bond from an acidic OH, its open conformers were searched too, and the lowest was also given outer waters, unless it lay far higher.", "energies": "Final energies are single points by PySCF, in the def2-TZVPD basis with density fitting, in SMD's continuum of water at 25 °C, with SMD18's radii for Br and I and at least 2 Å for each metal. Elements past Kr have def2's scalar-relativistic core potentials, and there is no other relativity, no spin–orbit coupling and no counterpoise correction. The second continuum is C-PCM, with 1.2 times the van der Waals radii (1.32 Å for H, and at least 2.4 Å for metals) and no surface tensions. The values in a vacuum are on the same structures. There most ions with two or more negative charges don't bind their last electrons, which only the basis holds in. ", "water": "With outer waters, a water molecule's chemical potential is the step from (H₂O)₁₂ to (H₂O)₁₃, by the means of about 16 searches of each. Without them, it's that of one molecule in the continuum, at 55.34 mol/L.", "properties": "Charges, spins and Wiberg's bond orders are of ωB97M-V's orbitals in SMD, in intrinsic atomic orbitals that are built on the free atoms' Hartree–Fock orbitals. The frontier levels are that calculation's too, where the lowest empty one is often a diffuse state, and the dipole is about the centre of mass.", "tests": "Of 464 species that were searched again with twice the starts, 13 came out over 14 kJ/mol lower with outer waters, which is 2.5 powers of ten in a constant, and 13 as much higher. The largest fall was 25 kJ/mol. Of 925 searches of outer waters on ions that had several, 1 ended over 25 kJ/mol above their middle one, or the lower of two. Such a stray is left out, but wouldn't be noticed in a complex with a ligand, which nearly always has only one. In 189 reactions with no outer waters, ωB97M-V/def2-QZVPPD was 2.9 kJ/mol from the main method on average (4.2% of their free energies' mean size). In 189 reactions with no outer waters, ωB97M-V by Psi4 was 0.9 kJ/mol from the main method on average (1.3% of their free energies' mean size).", "runs": "The runs below include those on rival forms, whose warnings needn't apply to the forms that are used."}, "results": [{"model": "with 12 outer waters", "equation": "[Zr(OH)₄(H₂O)₂] + C₆H₈O₇ ⇌ [Zr(C₆H₅O₇)(OH)(H₂O)₄] + H₂O", "known_error": "We found too few measured constants of this sort to check it. As a rough guide, this is the check of our binding constants. Against 553 binding constants that were measured, or follow from measured constants, ωB97M-V's values with 12 outer waters were 2.5 powers of ten off on average (50% of their mean size), with a mean error of +1.8.", "scatter": "Independent searches of one solute's outer waters scatter by about 6 kJ/mol, which here is a standard deviation of about 1.3 in the value.", "log₁₀ K of exchange": {"ωB97M-V": 12.6, "PBE0-D3(BJ)": 9.1, "r²SCAN-D4": 9.4}, "agreement": "The 3 methods agree in sign, and span 3.5, or 28% of ωB97M-V's value. They share the structures and the model of the water, whose errors aren't in that spread."}, {"model": "with no outer waters", "equation": "[Zr(OH)₄(H₂O)₂] + C₆H₈O₇ ⇌ [Zr(C₆H₅O₇)(OH)(H₂O)₄] + H₂O", "known_error": "We found too few measured constants of this sort to check it. As a rough guide, this is the check of our binding constants. Against 553 binding constants that were measured, or follow from measured constants, ωB97M-V's values with no outer waters were 9.3 powers of ten off on average (185% of their mean size), with a mean error of +9.3.", "log₁₀ K of exchange": {"ωB97M-V": 11.9, "PBE0-D3(BJ)": 10.6, "r²SCAN-D4": 11.8, "LC-ωPBE-D3(BJ)": 11.6}, "agreement": "The 4 methods agree in sign, and span 1.3, or 11% of ωB97M-V's value. They share the structures and the model of the water, whose errors aren't in that spread.", "in_another_continuum": {"ωB97M-V in C-PCM": 10.6}}], "free_energy's_parts_kJ_per_mol": {"ωB97M-V energy in a vacuum": -50.7, "ωB97M-V SMD solvation": -68.0, "B3LYP-D4 nuclear motion, with spin and symmetry": 50.9, "total with no outer waters": -67.9, "ωB97M-V change to the model with outer waters": -4.1, "total with 12 outer waters": -72.0}, "species": [{"species": "[Zr(OH)₄(H₂O)₂]", "spin": "singlet", "coordination_number": 6, "shape": "distorted octahedral", "opposite_each_other": ["H₂O and OH", "H₂O and OH", "OH and OH"], "bonds_to_the_centre": [{"donor": "OH", "B3LYP-D4_lengths_Å": [2.015, 2.015, 2.033, 2.061], "ωB97M-V_bond_orders": [0.83, 0.83, 0.79, 0.7]}, {"donor": "H₂O", "B3LYP-D4_lengths_Å": [2.362, 2.386], "ωB97M-V_bond_orders": [0.27, 0.25]}], "ωB97M-V_charges_e": {"Zr": 1.71, "H₂O, on average": 0.15, "OH, on average": -0.51}, "most_positive_proton": {"on": "O", "ωB97M-V_charge_e": 0.434, "B3LYP-D4_bond_length_Å": 0.97}, "ωB97M-V_levels_eV": {"highest filled": -10.62, "lowest empty": 0.563}, "ωB97M-V_dipole_D": 12.21, "ωB97M-V_SMD_solvation_energy_kJ_per_mol": -176.8, "B3LYP-D4_zero_point_energy_kJ_per_mol": 250.1, "symmetry_number": 2, "searched": {"relaxations by the learned potential": 264, "constitutions ranked by DFT": 14, "forms that DFT began to relax": 6}, "other_forms": [{"form": "[Zr(OH)₄(H₂O)]", "spin": "singlet", "shape": "trigonal bipyramidal", "donors": {"OH": 4, "H₂O": 1}, "free_energy_above_it_with_no_outer_waters_kJ_per_mol": {"ωB97M-V": 7.4, "PBE0-D3(BJ)": 0.7, "r²SCAN-D4": 7.3, "LC-ωPBE-D3(BJ)": 3.1}}, {"form": "[Zr(OH)₄(H₂O)₃]", "spin": "singlet", "shape": "capped octahedral", "donors": {"H₂O": 3, "OH": 4}, "free_energy_above_it_with_no_outer_waters_kJ_per_mol": {"ωB97M-V": 27.1, "PBE0-D3(BJ)": 32.0, "r²SCAN-D4": 24.3, "LC-ωPBE-D3(BJ)": 34.2}}], "its_clusters_with_outer_waters": [{"hydrogen_bonds_given_to_the_outer_waters": 7, "hydrogen_bonds_taken_from_them": 5, "ωB97M-V_charge_on_them_e": 0.01, "B3LYP-D4_bonds_to_the_centre_Å": {"OH": [2.018, 2.043, 2.054, 2.1], "H₂O": [2.294, 2.315]}, "ωB97M-V_chemical_potential_less_that_with_no_outer_waters_kJ_per_mol": -18.4}, {"hydrogen_bonds_given_to_the_outer_waters": 7, "hydrogen_bonds_taken_from_them": 4, "ωB97M-V_charge_on_them_e": 0.1, "B3LYP-D4_bonds_to_the_centre_Å": {"OH": [2.018, 2.028, 2.04, 2.074], "H₂O": [2.307, 2.366]}, "ωB97M-V_chemical_potential_less_that_with_no_outer_waters_kJ_per_mol": -4.7}, {"hydrogen_bonds_given_to_the_outer_waters": 8, "hydrogen_bonds_taken_from_them": 7, "ωB97M-V_charge_on_them_e": -0.05, "B3LYP-D4_bonds_to_the_centre_Å": {"OH": [2.003, 2.031, 2.077, 2.115], "H₂O": [2.304, 2.339]}, "ωB97M-V_chemical_potential_less_that_with_no_outer_waters_kJ_per_mol": -9.5}]}, {"species": "C₆H₈O₇", "spin": "singlet", "the_ligands'_movable_protons_are_on": {"alcohol O": 1, "carboxyl O (like atom 4)": 2, "carboxyl O (like atom 2)": 1}, "most_positive_proton": {"on": "O", "ωB97M-V_charge_e": 0.437, "B3LYP-D4_bond_length_Å": 0.977}, "ωB97M-V_most_negative_donor's_charge_e": -0.63, "ωB97M-V_levels_eV": {"highest filled": -10.718, "lowest empty": 0.805}, "ωB97M-V_dipole_D": 6.27, "ωB97M-V_SMD_solvation_energy_kJ_per_mol": -93.7, "B3LYP-D4_zero_point_energy_kJ_per_mol": 398.0, "symmetry_number": 1, "searched": {"relaxations by the learned potential": 528, "constitutions ranked by DFT": 5, "forms that DFT began to relax": 12}, "other_forms": [{"form": "C₆H₈O₇", "spin": "singlet", "the_ligands'_movable_protons_are_on": {"alcohol O": 1, "carboxyl O (like atom 4)": 2, "carboxyl O (like atom 2)": 1}, "conformation": "closed by a hydrogen bond from an acidic OH to another of its oxygens", "free_energy_above_it_with_no_outer_waters_kJ_per_mol": {"ωB97M-V": 4.2, "PBE0-D3(BJ)": 1.1, "r²SCAN-D4": 2.1, "LC-ωPBE-D3(BJ)": 2.2}}], "forms_compared_with_outer_waters": {"about": "Each is from its own search, and as DFT left it. Their free energies are by ωB97M-V and the learned potential's vibrations, and are unsure by about 10 kJ/mol. ", "forms": [{"form": "C₆H₈O₇", "spin": "singlet", "the_ligands'_movable_protons_are_on": {"alcohol O": 1, "carboxyl O (like atom 4)": 2, "carboxyl O (like atom 2)": 1}, "free_energy_kJ_per_mol": 0}, {"form": "C₆H₈O₇", "spin": "singlet", "the_ligands'_movable_protons_are_on": {"alcohol O": 1, "carboxyl O (like atom 4)": 2, "carboxyl O (like atom 2)": 1}, "conformation": "closed by a hydrogen bond from an acidic OH to another of its oxygens", "free_energy_kJ_per_mol": 3}]}, "its_clusters_with_outer_waters": [{"hydrogen_bonds_given_to_the_outer_waters": 3, "hydrogen_bonds_taken_from_them": 6, "ωB97M-V_charge_on_them_e": 0.13, "ωB97M-V_chemical_potential_less_that_with_no_outer_waters_kJ_per_mol": -11.0}, {"hydrogen_bonds_given_to_the_outer_waters": 3, "hydrogen_bonds_taken_from_them": 5, "ωB97M-V_charge_on_them_e": 0.15, "ωB97M-V_chemical_potential_less_that_with_no_outer_waters_kJ_per_mol": -15.3}, {"hydrogen_bonds_given_to_the_outer_waters": 3, "hydrogen_bonds_taken_from_them": 6, "ωB97M-V_charge_on_them_e": 0.14, "ωB97M-V_chemical_potential_less_that_with_no_outer_waters_kJ_per_mol": -0.6}]}, {"species": "[Zr(C₆H₅O₇)(OH)(H₂O)₄]", "spin": "singlet", "coordination_number": 8, "shape": "square antiprismatic", "bonds_to_the_centre": [{"donor": "alcohol O of C₆H₅O₇", "B3LYP-D4_lengths_Å": [2.053], "ωB97M-V_bond_orders": [0.69]}, {"donor": "carboxyl O (like atom 4) of C₆H₅O₇", "B3LYP-D4_lengths_Å": [2.202], "ωB97M-V_bond_orders": [0.45]}, {"donor": "carboxyl O (like atom 2) of C₆H₅O₇", "B3LYP-D4_lengths_Å": [2.219], "ωB97M-V_bond_orders": [0.44]}, {"donor": "OH", "B3LYP-D4_lengths_Å": [2.04], "ωB97M-V_bond_orders": [0.79]}, {"donor": "H₂O", "B3LYP-D4_lengths_Å": [2.31, 2.327, 2.371, 2.38], "ωB97M-V_bond_orders": [0.33, 0.31, 0.29, 0.28]}], "ωB97M-V_charges_e": {"Zr": 1.71, "C₆H₅O₇": -1.88, "H₂O, on average": 0.16, "OH": -0.49}, "the_ligands'_movable_protons_are_on": {"carboxyl O (like atom 4)": 1}, "most_positive_proton": {"on": "O", "ωB97M-V_charge_e": 0.437, "B3LYP-D4_bond_length_Å": 0.971}, "ωB97M-V_levels_eV": {"highest filled": -9.503, "lowest empty": 0.562}, "ωB97M-V_dipole_D": 24.6, "ωB97M-V_SMD_solvation_energy_kJ_per_mol": -307.7, "B3LYP-D4_zero_point_energy_kJ_per_mol": 605.5, "symmetry_number": 0.5, "searched": {"relaxations by the learned potential": 924, "constitutions ranked by DFT": 94, "forms that DFT began to relax": 19}, "other_forms": [{"form": "[Zr(C₆H₅O₇)(OH)(H₂O)₃]", "spin": "singlet", "shape": "capped octahedral", "donors": {"alcohol O of C₆H₅O₇": 1, "carboxyl O (like atom 4) of C₆H₅O₇": 1, "carboxyl O (like atom 2) of C₆H₅O₇": 1, "OH": 1, "H₂O": 3}, "the_ligands'_movable_protons_are_on": {"carboxyl O (like atom 4)": 1}, "free_energy_above_it_with_no_outer_waters_kJ_per_mol": {"ωB97M-V": -1.0, "PBE0-D3(BJ)": -13.9, "r²SCAN-D4": -3.9, "LC-ωPBE-D3(BJ)": -12.5}}, {"form": "[Zr(C₆H₆O₇)(OH)₂(H₂O)]", "spin": "singlet", "shape": "octahedral", "donors": {"alcohol OH of C₆H₆O₇": 1, "carboxyl O (like atom 4) of C₆H₆O₇": 1, "carboxyl O (like atom 2) of C₆H₆O₇": 1, "H₂O": 1, "OH": 2}, "the_ligands'_movable_protons_are_on": {"alcohol O, bound to the centre": 1, "carboxyl O (like atom 4)": 1}, "free_energy_above_it_with_no_outer_waters_kJ_per_mol": {"ωB97M-V": -1.8, "PBE0-D3(BJ)": -17.0, "r²SCAN-D4": -1.8, "LC-ωPBE-D3(BJ)": -15.7}}], "B3LYP-D4_harmonic_wavenumbers_cm⁻¹": "30 42 55 68 90 96 106 114 138 146 154 160 168 181 199 203 205 212 220 234 240 251 259 270 282 290 308 310 315 331 343 371 375 395 424 432 446 481 499 532 550 558 564 568 590 599 611 614 627 677 701 722 787 830 861 892 937 943 950 1082 1097 1169 1194 1204 1270 1288 1319 1365 1375 1396 1404 1408 1556 1558 1565 1611 1614 1656 1727 3052 3066 3115 3117 3488 3690 3730 3733 3749 3793 3812 3814 3827 3831", "B3LYP-D4_atoms_Å": "Zr 0.000 0.000 0.000; O 0.418 0.602 -1.918; C 1.266 1.696 -2.108; C 2.726 1.200 -2.081; C 3.113 0.364 -0.859; O 2.200 -0.056 -0.048; O 4.314 0.095 -0.692; C 0.946 2.379 -3.438; C -0.464 2.909 -3.521; O -0.734 3.434 -4.716; O -1.296 2.894 -2.626; C 1.078 2.684 -0.928; O 0.521 2.154 0.103; O 1.480 3.853 -0.987; H 2.888 0.559 -2.964; H 3.437 2.036 -2.160; H 1.087 1.664 -4.264; H 1.629 3.220 -3.634; O -1.916 1.215 -0.434; O 0.145 0.344 2.005; O -1.825 -1.114 1.026; O -1.138 -1.406 -1.546; O 0.748 -2.169 0.389; H 1.687 -2.176 0.639; H -2.173 -1.955 0.689; H 0.623 1.127 2.309; H -1.753 1.808 -1.203; H -0.803 -1.142 -2.421; H -1.687 -1.234 1.980; H 0.280 -2.712 1.044; H -2.714 0.702 -0.641; H -1.650 3.772 -4.730; H -0.985 -2.363 -1.478", "forms_compared_with_outer_waters": {"about": "Each is from its own search, and as DFT left it. Their free energies are by ωB97M-V and the learned potential's vibrations, and are unsure by about 10 kJ/mol. ", "forms": [{"form": "[Zr(C₆H₅O₇)(OH)(H₂O)₄]", "spin": "singlet", "shape": "dodecahedral", "donors": {"alcohol O of C₆H₅O₇": 1, "carboxyl O (like atom 4) of C₆H₅O₇": 1, "carboxyl O (like atom 2) of C₆H₅O₇": 1, "H₂O": 4, "OH": 1}, "the_ligands'_movable_protons_are_on": {"carboxyl O (like atom 4)": 1}, "free_energy_kJ_per_mol": 0}, {"form": "[Zr(C₆H₅O₇)(OH)(H₂O)₃]", "spin": "singlet", "shape": "capped trigonal prismatic", "donors": {"alcohol O of C₆H₅O₇": 1, "carboxyl O (like atom 4) of C₆H₅O₇": 1, "carboxyl O (like atom 2) of C₆H₅O₇": 1, "OH": 1, "H₂O": 3}, "the_ligands'_movable_protons_are_on": {"carboxyl O (like atom 4)": 1}, "free_energy_kJ_per_mol": 1}]}, "its_clusters_with_outer_waters": [{"hydrogen_bonds_given_to_the_outer_waters": 8, "hydrogen_bonds_taken_from_them": 7, "ωB97M-V_charge_on_them_e": 0.13, "B3LYP-D4_bonds_to_the_centre_Å": {"alcohol O of C₆H₅O₇": [2.092], "carboxyl O (like atom 4) of C₆H₅O₇": [2.192], "carboxyl O (like atom 2) of C₆H₅O₇": [2.256], "OH": [2.055], "H₂O": [2.289, 2.298, 2.343, 2.361]}, "ωB97M-V_chemical_potential_less_that_with_no_outer_waters_kJ_per_mol": -33.0}], "the_first_cluster's_B3LYP-D4_atoms_Å": "Zr 0.000 0.000 0.000; O 0.430 0.904 -1.837; C 1.234 2.056 -1.840; C 2.713 1.623 -1.875; C 3.072 0.596 -0.810; O 2.179 0.235 0.039; O 4.228 0.129 -0.779; C 0.908 2.941 -3.047; C -0.512 3.454 -3.069; O -0.804 4.116 -4.173; O -1.325 3.305 -2.160; C 0.974 2.848 -0.535; O 0.310 2.206 0.352; O 1.409 4.000 -0.376; H 2.929 1.175 -2.857; H 3.389 2.484 -1.761; H 1.090 2.385 -3.979; H 1.574 3.817 -3.077; O -1.983 1.131 -0.526; O -0.035 0.263 2.038; O -1.812 -1.270 0.619; O -0.584 -1.573 -1.661; O 0.982 -1.990 0.558; H 1.969 -2.050 0.627; H -1.862 -2.227 0.393; H 0.184 1.133 2.395; H -1.736 1.925 -1.055; H -0.037 -1.662 -2.490; H -2.345 -1.115 1.437; H 0.588 -2.645 1.185; H -2.540 0.577 -1.134; H -1.760 4.444 -4.165; H -0.730 -2.479 -1.316; O -0.939 0.501 -4.135; H -0.480 0.671 -3.270; H -1.825 0.199 -3.868; O -3.278 5.018 -4.301; H -3.635 5.258 -3.430; H -3.873 4.321 -4.623; O 0.688 -1.684 -4.024; H 0.415 -2.449 -4.554; H 0.098 -0.943 -4.308; O -1.455 -3.834 -0.194; H -1.058 -4.063 0.676; H -2.188 -4.451 -0.336; O -0.869 -1.589 3.783; H -1.828 -1.432 3.682; H -0.485 -0.891 3.180; O -3.375 -0.715 2.785; H -3.469 0.238 2.530; H -4.264 -1.096 2.719; O -3.053 -0.517 -2.381; H -2.284 -1.095 -2.175; H -3.843 -1.063 -2.247; O -3.302 1.834 1.814; H -4.139 2.281 1.615; H -2.906 1.614 0.937; O 3.374 5.350 -1.761; H 2.650 4.852 -1.312; H 3.106 6.279 -1.699; O -0.227 -3.720 2.271; H 0.352 -4.319 2.765; H -0.502 -3.002 2.909; O -1.100 3.582 2.335; H -1.919 3.049 2.275; H -0.527 3.180 1.647; O 3.717 -2.220 0.670; H 4.045 -2.968 0.147; H 4.001 -1.414 0.174"}], "run_times": ["a search by a learned potential (OrbMol-v2, with a cheap continuum), with single points by B3LYP-D4 in C-PCM water in PySCF, 2 runs (3 to 21 atoms): 18 to 189 s each on 8 vCPUs (AMD EPYC).", "relaxation of the likeliest forms by B3LYP-D4 in C-PCM water, in PySCF, 3 runs (18 to 21 atoms): 296 to 549 s each on 8 vCPUs (AMD EPYC, Intel Xeon).", "a search by a learned potential (OrbMol-v2, with a cheap continuum), with single points and forces by B3LYP-D4 in C-PCM water in PySCF (21 atoms): 198 s on 8 vCPUs (Intel Xeon).", "relaxation of the likeliest forms by B3LYP-D4 in C-PCM water, in PySCF (3 atoms): 17 s on 4 vCPUs (AMD EPYC).", "vibrations by B3LYP-D4 in C-PCM water, in PySCF, 2 runs (3 to 12 atoms): 5 to 289 s each on 4 vCPUs (AMD EPYC).", "def2-TZVPD single points in PySCF, in four functionals in SMD water, and in ωB97M-V also in C-PCM and a vacuum, 12 runs (3 to 21 atoms): 11 to 1,113 s each on 4 vCPUs (AMD EPYC, Intel Xeon).", "vibrations by B3LYP-D4 in C-PCM water, in PySCF, 5 runs (15 to 27 atoms): 212 to 1,201 s each on 16 vCPUs (AMD EPYC).", "a search for forms with more bound waters by a learned potential (OrbMol-v2, with a cheap continuum), with single points by B3LYP-D4 in C-PCM water in PySCF (21 atoms): 81 s on 8 vCPUs (Intel Xeon).", "a search of outer waters by a learned potential (OrbMol-v2, with a cheap continuum), 11 runs (51 to 69 atoms): 713 to 2,131 s each on 32 vCPUs (AMD EPYC, Intel Xeon).", "relaxation with outer waters by B3LYP-D4 in C-PCM water, in PySCF, 12 runs (51 to 57 atoms): 617 to 1,266 s each on 16 vCPUs (AMD EPYC, Intel Xeon).", "a search of outer waters by a learned potential (OrbMol-v2, with a cheap continuum), with a closed-shell stand-in for the centre, 5 runs (51 to 69 atoms): 748 to 2,410 s each on 32 vCPUs (AMD EPYC, Intel Xeon).", "vibrations with outer waters by B3LYP-D4 in C-PCM water, in PySCF, 20 runs (51 to 69 atoms): 1,407 to 4,558 s each on 32 vCPUs (AMD EPYC, Intel Xeon).", "def2-TZVPD single points in PySCF, in three functionals in SMD water, 3 runs (51 atoms): 867 to 1,027 s each on 16 vCPUs (AMD EPYC, Intel Xeon).", "a search by a learned potential (OrbMol-v2, with a cheap continuum), with single points by B3LYP-D4 in C-PCM water in PySCF, 2 runs (21 to 39 atoms): 308 to 1,155 s each on 16 vCPUs (AMD EPYC).", "a search by a learned potential (OrbMol-v2, with a cheap continuum), with single points and forces by B3LYP-D4 in C-PCM water in PySCF, 3 runs (21 to 36 atoms): 368 to 1,652 s each on 16 vCPUs (AMD EPYC).", "def2-TZVPD single points in PySCF, in three functionals in SMD water, 6 runs (57 atoms): 830 to 1,025 s each on 32 vCPUs (AMD EPYC, Intel Xeon).", "relaxation of the likeliest forms by B3LYP-D4 in C-PCM water, in PySCF, 3 runs (30 to 33 atoms): 536 to 1,479 s each on 16 vCPUs (Intel Xeon).", "def2-TZVPD single points in PySCF, in four functionals in SMD water, and in ωB97M-V also in C-PCM and a vacuum, 7 runs (27 to 30 atoms): 1,088 to 1,504 s each on 8 vCPUs (AMD EPYC, Intel Xeon).", "def2-TZVPD single points in PySCF, in four functionals in SMD water, and in ωB97M-V also in C-PCM and a vacuum, 4 runs (33 atoms): 819 to 1,136 s each on 16 vCPUs (AMD EPYC, Intel Xeon).", "vibrations by B3LYP-D4 in C-PCM water, in PySCF, 2 runs (30 to 33 atoms): 1,109 to 1,726 s each on 32 vCPUs (AMD EPYC).", "relaxation with outer waters by B3LYP-D4 in C-PCM water, in PySCF, 4 runs (66 to 69 atoms): 919 to 2,019 s each on 32 vCPUs (AMD EPYC, Intel Xeon).", "def2-TZVPD single points in PySCF, in three functionals in SMD water, 2 runs (66 to 69 atoms): 1,003 to 1,319 s each on 60 vCPUs (Intel Xeon)."]}